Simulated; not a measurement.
{"formula": "LaRu2SnP", "space_group": "P4/nmm", "property": "relaxed structure and formation energy", "method": {"name": "r²SCAN", "program": "dft", "known_error": "On compounds other than oxides and halides in our tests, it missed measured formation enthalpies by 0.06 eV per atom and volumes by 1.6% on average. Its competing phases and elements may have used any of our builds. Put on one zero, their energies agreed within 0.13 meV per atom in nine of ten, but about one magnetic run in fifty ended in another state."}, "notes": ["A learned potential took the relaxation's first steps, and DFT finished it. No distortion of lower symmetry was looked for, except any that an order of spins or orbitals brings, so the crystal may be unstable against one.", "The values with spin–orbit coupling rest on a further run, with no atom moved. All the others leave it out.", "The hull is built from a list of measured and predicted phases of these elements, in the same method. Most of those were relaxed by a learned potential and then loosely by DFT, which in a few left the potential's cell as it was.", "In our tests the cohesive energies of 22 transition metals missed by 0.4 eV per atom on average, and a compound carries its elements' errors in proportion.", "The states at the Fermi level are averaged over about 0.1 eV.", "A label such as Ru1 counts that element's sites, in the structure's order.", "Our list of phases has no other structure of this formula, so none was compared.", "r²SCAN puts grey tin, the reference for Sn, about 0.1 eV per atom too far below white tin, the metal (against the real difference in Mehl et al., arXiv:2010.07168). So a metal's formation energy can be about 0.1 eV too high for each Sn atom, as our fit to measured intermetallics also finds, with a wide scatter. That changes its energy above the hull only where elemental Sn is a competing phase."], "values": {"formation_energy_eV_per_atom": -0.76, "energy_above_hull_meV_per_atom": 56, "cohesive_energy_eV_per_atom": 5.39, "band_gap_eV": 0.0, "states_at_fermi_level_per_eV_per_atom": 0.7, "unenhanced_sommerfeld_coefficient_mJ_per_K2_per_mol_of_atoms": 1.66, "density_g_per_cm3": 8.67, "volume_Å3_per_atom": 18.79, "magnetic_order": "none", "formation_energy_with_spin_orbit_eV_per_atom": -0.76, "band_gap_with_spin_orbit_eV": 0.0, "states_at_fermi_level_with_spin_orbit_per_eV_per_atom": 0.7, "dimensions_of_bonding": 3, "is_polar": false, "nearest_neighbours_Å": {"Ru–P": 2.34, "Ru–Sn": 2.72, "La–Ru": 3.18}, "neighbours": {"La": "8 Ru (4 at 3.18 and 4 at 3.24 Å), 4 P at 3.27 Å and 4 Sn at 3.47 Å [1 more P at 3.60 Å]", "Ru1": "4 P at 2.42 Å, 4 Ru at 3.01 Å and 4 La at 3.24 Å [RuP₄ tetrahedron, angles 103 to 123°]", "Ru2": "1 P at 2.34 Å, 4 Sn at 2.72 Å and 4 La at 3.18 Å", "Sn": "4 Ru at 2.72 Å, 4 Sn at 3.01 Å and 4 La at 3.47 Å [distorted cuboctahedron]", "P": "5 Ru (1 at 2.34 and 4 at 2.42 Å) and 4 La at 3.27 Å"}, "lowest_mixture_of_other_formulas": [{"formula": "LaRu2P2", "space_group": "I4/mmm", "share_of_atoms": 0.333, "formation_energy_eV_per_atom": -1.155, "structure_is_from": "the Materials Project"}, {"formula": "LaRuSn3", "space_group": "Pm-3n", "share_of_atoms": 0.333, "formation_energy_eV_per_atom": -0.564, "structure_is_from": "the Materials Project"}, {"formula": "Ru", "share_of_atoms": 0.2}, {"formula": "LaP", "space_group": "Fm-3m", "share_of_atoms": 0.133, "formation_energy_eV_per_atom": -1.823, "structure_is_from": "the Materials Project"}], "energy_above_that_mixture_meV_per_atom": 56}, "structure": {"origin_choice": 2, "cell": {"a": 4.253, "c": 10.386}, "sites": [["La", "2c", 0.25, 0.25, 0.2356], ["Ru", "2a", 0.75, 0.25, 0], ["Ru", "2c", 0.25, 0.25, 0.664], ["Sn", "2b", 0.75, 0.25, 0.5], ["P", "2c", 0.25, 0.25, 0.8889]], "relaxed_in": "r²SCAN", "before_relaxation": {"source": "a calculated one from the Open Quantum Materials Database", "space_group": "P4/nmm", "origin_choice": 2, "cell": {"a": 4.261, "c": 10.492}, "sites": [["La", "2c", 0.25, 0.25, 0.2348], ["Ru", "2a", 0.75, 0.25, 0], ["Ru", "2c", 0.25, 0.25, 0.6654], ["Sn", "2b", 0.75, 0.25, 0.5], ["P", "2c", 0.25, 0.25, 0.889]]}}, "notes_on_the_results": {"notes": ["Through its 4 P, La shares edges with 4 La and 4 Ru, and corners with 4 La (La–P–La 133°) and 12 Ru. Through its 4 P, Ru1 shares edges with 4 La and 4 Ru, and corners with 8 La and 8 Ru (Ru–P–Ru 118 to 123°). Through its 1 P, Ru2 shares corners with 4 La and 4 Ru (Ru–P–Ru 118°). That count leaves out Sn.", "The formation energy is relative to double hcp La, hcp Ru, grey Sn and black P (measured enthalpies usually start from red P or else from white P, which lies higher).", "No lower state came from starting with parallel or opposed spins."]}, "run_times": {"relaxation_and_ground_state": ["The learned potential PET-MAD, first guess at the structure, which DFT may not use (10 atoms): 15 s on 4 vCPUs (AMD EPYC).", "r²SCAN single point, 8 runs (10 atoms): from 10 s (192 k-points, light settings) to 24 s (192 k-points, spin-polarised, light settings) on 4 vCPUs (AMD EPYC), summing to 2.1 min.", "r²SCAN single point, 4 runs (20 atoms, spin-polarised, light settings): from 13 s (98 k-points) to 22 s (96 k-points) on 16 vCPUs (AMD EPYC), summing to 67 s.", "r²SCAN relaxation (10 atoms, 196 k-points, 6 steps): 23 s on 4 vCPUs (AMD EPYC).", "r²SCAN single point with band energies (10 atoms, 256 k-points, bands at 126 k-points): 10 s on 16 vCPUs (AMD EPYC).", "r²SCAN single point with density of states (10 atoms, 147 k-points, 1,176-point k-mesh for the density of states): 15 s on 4 vCPUs (AMD EPYC).", "r²SCAN+SOC single point with density of states (10 atoms, 147 k-points, 1,176-point k-mesh for the density of states): 23 s on 16 vCPUs (AMD EPYC).", "Together these used 39 vCPU-minutes."]}}